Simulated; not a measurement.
{"fragment": "CH3", "formula": "CH3", "covered_by": "Br*, 7 in the cell, or 6.3 a nm²", "face": "Mo(321)", "about": "Part of a network of reactions for the thermal atomic layer deposition of Mo on itself. The slab was cut from the crystal at rev-vdW-DF2's lattice (a = 3.149 Å), and is 8.2 Å thick, with its lowest 45% of atoms held. It has narrow (110) terraces, between close-packed steps. In rev-vdW-DF2's tests of this slab with Cl, CO and an adatom, a finer k-mesh than the energies' moved an energy of adsorption by up to 0.02 eV (0.9%), a wider cell (where the site was the same) by 0.010 eV (0.5%), and more held layers by 0.007 eV (0.4%), where the percentages are of those energies' mean size.", "method": "Plane-wave PAW DFT in our DFT code. rev-vdW-DF2 made the structures and vibrations, from starts that learned potentials proposed, and r²SCAN+rVV10, optB88-vdW and RPBE are single points on those structures. optB88-vdW is close kin to rev-vdW-DF2, so their agreement shows little. RPBE has no dispersion, so it binds large fragments too weakly, to the slab and to each other. A star marks what is adsorbed. Energies are electronic, with no zero-point energy unless they say so. PET-MAD ran with D3 dispersion. The slab is Mo66, with its lowest 30 atoms held, in a cell of 1.11 nm² by 25 Å, with a dipole correction. Its k-mesh is 2×2 shifted for structures and 3×3 for energies, which are extrapolated from a Gaussian smearing of 0.2 eV. Each energy had a search for lower electronic states. rev-vdW-DF2's also tested for a magnet, and the other methods have spin only where it found one. In a bond or a structure the slab's atoms are marked (s) and the layer's (l), and z is from the slab's highest atom under the layer alone. Atoms count as bonded within 1.22 times the sum of their covalent radii plus 0.1 Å, and hollows of different stacking aren't told apart. Wavenumbers are with the slab held still, so by the reduced mass the stretch of a bond to one of its atoms is too low, by up to about half where that atom is much the lighter. The layer is held still too, so the stretch of a heavy atom's bond to one of its light atoms can be several times too low. The layer's copies are spectators, and whatever the equation names is added to them. Every structure has that same count, which stay whole on the slab but are arranged anew, and its energy is taken against the layer alone, as its own search arranged it, which needn't be the lowest way. What is added can squeeze the spectators into the rest of a small cell, which can cost more than on a wide face at this coverage. Only a metal atom that is added, bare or in a complex, may bond to spectators, and not if one of its ligands is their like. Any other bond to one counts as another species, and so as another step. Whether such a layer would form, or last at a process's temperature, isn't tested here.", "the_layer_alone_in_rev-vdW-DF2": {"copies_by_their_bonds": {"Br to 3 Mo": 4, "Br to 2 Mo": 3}}, "known_errors": ["Against 9 binding energies of H, O and small molecules on Ru, Rh and Ir, derived from measurements, the mean absolute error was 0.33 eV (29% of the mean size) in rev-vdW-DF2, 0.49 (43%) in r²SCAN+rVV10, 0.33 (29%) in optB88-vdW and 0.29 (25%) in RPBE. In rev-vdW-DF2, all of them were too strong. RPBE's error is mostly that of NH₃ and two alkanes, which it binds too weakly or not at all. In rev-vdW-DF2, 7 differences between them of over 0.2 eV (0.61 on average) were 25% off, and 100% had the right sign. So rev-vdW-DF2 missed our pass mark (0.2 eV and 25%, with differences under 50% off and 85% right in sign). Trends between faces are barely tested. No measured case had a halogen, a precursor or a large ligand, or was on Mo or a compound.", "That check is of clean faces. Among spectators only two values were checked, water's binding among O on Ru and CO's barrier to burning among O on Rh (with 0.44 of a layer, against the measured 0.5), and the mean absolute error was 0.18 eV (20% of the mean size) in rev-vdW-DF2, 0.33 (37%) in r²SCAN+rVV10, 0.18 (21%) in optB88-vdW and 0.27 (30%) in RPBE. These are too few for a pass.", "A lower arrangement may exist. A fragment that is no step's reactant has seldom had such a start.", "Of 161 random states and tops on covered faces, a search twice as long from another seed found one lower by over 0.1 eV for 29 (18%), by 1.12 eV at most, and only a higher one for 25. It found one for 1 of the 2 that had none.", "In 14 random cases with no spin in the narrower cells, VASP's r²SCAN+rVV10 gave the saddles' heights over their two ends within 0.008 eV of this program's on average (1.0% of their mean size), and 0.04 eV at worst."], "search": "The learned potential PET-MAD relaxed 68 starts, and then 32 changes to the lowest. One more had DFT's state on the clean face, held while the spectators settled. Some were set aside, as it bonded to a spectator (10 starts). Another learned potential relaxed the lowest again. DFT relaxed 6 of the proposed structures.", "reaction": "CH3(g) → CH3*", "its_energy_eV": {"covered": {"rev-vdW-DF2": -2.17, "r²SCAN+rVV10": -2.15, "optB88-vdW": -2.1, "RPBE": -1.45, "range": "0.72 eV, 37% of their mean size (0.07 eV without RPBE)", "signs": "agree"}, "clean": {"rev-vdW-DF2": -2.82, "r²SCAN+rVV10": -2.82, "optB88-vdW": -2.76, "RPBE": -2.34}}, "rise_from_the_clean_face_eV": {"rev-vdW-DF2": 0.64, "r²SCAN+rVV10": 0.68, "optB88-vdW": 0.66, "RPBE": 0.89, "range": "0.25 eV, 35% of their mean size (0.04 eV without RPBE)", "signs": "agree"}, "in_rev-vdW-DF2": {"bonded": "C to 2 Mo", "bonded_on_the_clean_face": "C to 2 Mo", "bonds_to_the_slab_Å": {"C1–Mo(s)": [2.28, 2.34]}, "own_bonds_Å": {"C1–H2": 1.1, "C1–H3": 1.11, "C1–H4": 1.11}, "bader_charge_e": -0.41, "bader_charges_e": {"C1": -0.47, "H2": 0.03, "H3": 0.02, "H4": 0.02}, "work_function_eV": {"the_layer_alone": 4.72, "with_it": 4.67}, "wavenumbers_cm-1": "183 281 387 404 479 616 1163 1341 1366 2852 2910 3004", "to_the_nearest_spectators_Å": ["H4–Br(l) 2.91", "C1–Br(l) 3.19", "C1–Br(l) 3.20"], "structure_Å": "C1 0.00 0.00 1.89; H2 0.56 0.53 2.67; H3 0.08 -1.09 2.06; H4 -1.08 0.19 2.05; Mo(s) -0.59 1.30 0.03; Mo(s) 1.26 -0.53 0.06; Br(l) -3.52 -0.96 0.98; Br(l) 2.97 -1.15 2.05; Br(l) -1.13 2.99 2.01"}, "run_times": ["a search for a fragment's layers with the learned potential PET-MAD (80 atoms): 1,200 s on 16 vCPUs (AMD EPYC).", "anneals by molecular dynamics, and relaxations with a learned potential, and not DFT (73 atoms): 96 s on one shared H100.", "relaxations with a learned potential, and not DFT, 2 runs (73 to 77 atoms): 1 s each on one shared H100.", "rev-vdW-DF2 relaxation of a slab in our DFT code, 10 runs (73 to 77 atoms): 66 to 261 s each on 16 vCPUs (AMD EPYC, Intel Xeon).", "rev-vdW-DF2 single point on a slab in our DFT code, with a search for lower electronic states, 3 runs (73 to 77 atoms): 28 to 1,201 s each on 16 vCPUs (AMD EPYC, Intel Xeon).", "a search for a fragment's poses with the learned potential PET-MAD (70 atoms): 120 s on 16 vCPUs (Intel Xeon).", "a search for a fragment's poses among spectators with the learned potential PET-MAD (77 atoms): 148 s on 16 vCPUs (Intel Xeon).", "a search for spectators' places around a held fragment with the learned potential PET-MAD (77 atoms): 85 s on 16 vCPUs (Intel Xeon).", "r²SCAN+rVV10 single point on a slab in our DFT code, with a search for lower electronic states, 2 runs (73 to 77 atoms): 178 to 275 s each on 16 vCPUs (AMD EPYC, Intel Xeon).", "optB88-vdW single point on a slab in our DFT code, with a search for lower electronic states, 2 runs (73 to 77 atoms): 58 to 60 s each on 16 vCPUs (AMD EPYC).", "RPBE single point on a slab in our DFT code, with a search for lower electronic states, 2 runs (73 to 77 atoms): 48 to 148 s each on 16 vCPUs (AMD EPYC, Intel Xeon).", "rev-vdW-DF2 force constants of an adsorbate by finite differences in our DFT code (77 atoms): 856 s on 16 vCPUs (Intel Xeon)."]}